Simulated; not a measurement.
{"formula": "CaMg(AsO4)F", "space_group": "C2/c", "property": "point defect", "of": {"defect": "Cl on O's site", "site": ["O", "8f", 0.179, 0.438, 0.9231]}, "method": {"name": "r²SCAN supercell at one k-point, searched from several starting structures in PBEsol, corrected for its size, and set against HSE06's band edges", "program": "VASP 6.6.1, with our DFT code for the band edges and the permittivity, and pydefect 0.10.1 for the correction"}, "notes": ["The remaining notes are on the crystal's structure and ground state.", "The gap in r²SCAN is typically 20 to 30% too narrow, by our tests."], "caution": "Some of these results are doubtful; see the notes after them.", "values": {"host_band_gap_eV": 6.32, "stable_charges": [1, -1], "transition_levels": [{"charges": "+1/-1", "above_valence_band_eV": 4.11, "below_conduction_band_eV": 2.21}], "formation_energy_with_fermi_level_at_valence_band_top_eV": {"+1": -1.5, "0": 2.78, "-1": 6.72}, "formation_energy_with_fermi_level_in_mid_gap_eV": 1.66, "growth_for_these_energies": {"favours_the_defect": "most", "chemical_potentials_from_elements_at_0_K_eV": {"Cl": -1.2, "O": -1.95}, "in_equilibrium_with": ["solid CaCl₂ from the Materials Project", "solid MgF₂ from the Materials Project", "solid MgAs₂O₄ (structure by analogy)"]}, "capture_of_a_carrier": {"charge_before": -1, "captures": "hole", "zero_phonon_line_eV": 3.94, "relaxation_energy_eV": 1.39, "mean_phonon_energy_meV": 64, "huang_rhys_factor": 21.6, "classical_barrier_to_nonradiative_capture_eV": 1.18, "emission_peak_if_radiative_eV": 2.55, "emission_width_at_300_K_eV": 0.76}}, "structure": {"cell": {"a": 6.698, "b": 8.944, "c": 7.066, "beta": 113.42}, "sites": [["Ca", "4e", 0, 0.3322, 0.25], ["Mg", "4a", 0, 0, 0], ["As", "4e", 0, 0.6787, 0.25], ["O", "8f", 0.1133, 0.2152, 0.6203], ["O", "8f", 0.179, 0.438, 0.9231], ["F", "4e", 0, 0.0818, 0.25]], "relaxed_in": "r²SCAN", "starting_structure": "a calculated one from the Materials Project"}, "ground_state": {"method": "r²SCAN", "program": "our DFT code", "energy_above_hull_meV_per_atom": 0, "magnetic_order": "none"}, "notes_on_the_results": {"notes": ["Charges from +1 to −1 were calculated, in a supercell of 80 atoms whose images lie 10.0 Å apart. There, at one mean-value k-point, away from Γ, VASP relaxed 13 defect structures with PBEsol, and then, with r²SCAN, the best at each charge that the defect held. A relaxation stops, often at its first step in the second functional, once it is predicted to gain under 4 meV more in the first or 8 meV in the second, and that gain is counted. One that runs out of steps may have up to 50 meV left. The size correction (after Kumagai and Oba) uses a static permittivity of 7.9 to 15.1 by axis. Of two sites it is on the one that is lowest at a charge of +1, by 0.39 eV in PBEsol. Its other charges were started only there, and on another site its levels may differ.", "Aligned by the mean electrostatic potential, HSE06's valence-band top lies 0.83 eV below r²SCAN's, and its conduction-band bottom 0.39 eV above r²SCAN's, whose gap is 5.10 eV with the supercell's settings. Unless it is said below, a deep level stays put while those edges move, so its depth changes by that edge's shift.", "The level (+1/−1) takes more than one electron at once (negative U), and there the charge 0 lies 0.17 eV higher.", "At a charge of +1, it has 1 As at 2.22 Å, 1 Mg at 2.52 Å and 2 Ca at 2.81 to 3.04 Å, where O had 1 As at 1.69 Å, 1 Mg at 2.07 Å and 2 Ca at 2.45 to 3.14 Å, and lies 0.4 Å off the site. At a charge of −1, it has 1 Mg at 2.32 Å, 2 Ca at 2.67 to 2.72 Å and 1 F at 2.78 Å, where O had 1 As at 1.69 Å, 1 Mg at 2.07 Å, 1 Ca at 2.45 Å and 1 F at 2.77 Å (of which 1 As is now 3.05 Å away), and lies 0.4 Å off the site, and one As atom has moved 1.2 Å away from the defect's site.", "At a charge of −1 the defect can capture a hole from the valence-band top, which frees 3.94 eV. The atoms then move, by 3.1 amu^½ Å in mass-weighted distance, and give 1.39 eV to phonons, so the emission peaks at 2.55 eV. Of that relaxation, 0.40 eV is the correction for the cell's size, mostly for the ions' polarisation beyond it. The motion and its forces are only those within the cell. By the forces that set off that motion, the phonons' mean energy is 64 meV, and so the Huang–Rhys factor is 22. That makes the band 0.70 eV wide at half its height in the cold, and 0.76 eV at 300 K. The two states' parabolas cross 1.2 eV up, which is the classical barrier to capture without light. Any error in HSE06's gap passes into these energies. This capture is at the level (0/−1), 3.94 eV above the valence-band top and 2.38 eV below the conduction-band bottom. That isn't among the levels above, since the state at a charge of 0 misses being stable by 0.17 eV where it comes nearest. In that state, with one unpaired electron and 70% of the atoms' spin on one As and two O, it has 1 Mg at 2.37 Å, 2 Ca at 2.69 to 2.78 Å, 1 As at 2.79 Å, 1 F at 2.81 Å and 1 O at 2.86 Å, where O had 1 As at 1.69 Å, 1 Mg at 2.07 Å, 1 Ca at 2.45 Å, 1 O at 2.72 Å and 1 F at 2.77 Å, and lies 0.4 Å off the site, and one As atom has moved 1.0 Å away from the defect's site. Stiff modes rule the phonons' mean energy, so the Huang–Rhys factor is a lower bound. The hole is taken from its band's edge, though by this method it first traps itself in this crystal, by 1.13 eV, which would lower the zero-phonon line by as much. In our tests in GaN, this method's emission peaks were 0.15 to 0.9 eV too low.", "Cl₂, F₂ and O₂ are taken as no richer than at 1000 K and 1 bar, and all else is at 0 K. With the Fermi level less than 1.50 eV above the valence-band top its energy is below zero, so it would form until it had pushed the Fermi level back. The supercell's shape and volume were held, and the strain around this Cl reaches its images, so the formation energies may be too high or too low.", "Only the nearest neighbours are listed, so longer bonds may be left out. HSE06 often makes so wide a gap too narrow, by a few tenths of an eV or, in the widest, by over 2 eV, so levels may lie further from one edge or both than is given, and one just inside the true gap may be missed. The edges' error also passes into the formation energies of charged states, and of those with a shallow or localised carrier.", "The remaining notes are on the crystal's structure and ground state.", "The crystal's relaxation began in space group Cc with 16 atoms in the primitive cell, and ended within 0.03 Å of the higher symmetry of space group C2/c."], "on_the_method": {"known_error": "Twenty donors' levels were 0.15 eV from measured ones on average, but the seven deeper than 0.1 eV were 0.4 off and the worst 1.4; formation energies were 0.5 eV off for Schottky and Frenkel pairs, nearly all in halides, and a like calculation of neutral oxygen vacancies was 0.8 eV off."}}, "run_times": {"this_property": ["Our DFT code, r²SCAN single point (16 atoms, 48 k-points): 9 s on 4 vCPUs (AMD EPYC).", "Our DFT code, HSE06 single point (16 atoms, 30 k-points): 26 s on 16 vCPUs (AMD EPYC).", "Our DFT code, r²SCAN single point with band energies (16 atoms, 120 k-points, bands at 4 k-points): 17 s on 4 vCPUs (AMD EPYC).", "Our DFT code, r²SCAN DFPT Γ-point phonons, permittivity and Born charges with their ground state (16 atoms, 48 k-points, further k-points of its own for the field's response): 34 s on 16 vCPUs (AMD EPYC).", "pydefect, finite-size charge corrections, 13 runs: 2 to 3 s each on 4 vCPUs (AMD EPYC), summing to 34 s.", "Its runs, timed or not, include those on the perfect crystal, and any on an element, but not those behind its hull of competing phases."]}}